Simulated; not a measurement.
{"formula": "Sr2CuTiS5", "space_group": "Cmc2_1", "property": "plasma frequency and Fermi velocity", "method": {"name": "r²SCAN", "program": "The DFT code and BoltzTraP2 26.3.1", "known_error": "In our tests on 28 metals, its plasma frequencies missed the measured ones by 13% in the median and were mostly too high, most of all in the magnets Fe and FeSn, at 1.7 and 2.6 times the measured."}, "notes": ["BoltzTraP2 interpolated the bands from 273 irreducible k-points. The sums over the Fermi surface are at 300 K, without spin–orbit coupling. The plasma frequency is Drude's, unscreened. All electrons are taken to have one mean free path λ, which isn't calculated. Correlations that make electrons heavier are left out."], "values": {"plasma_frequency_eV": 1.62, "rms_fermi_velocity_1e5_m_per_s": 2.3, "resistivity_times_mean_free_path_1e-16_ohm_m2": 45.2, "lowest_plasma_frequency_eV": 0.61, "highest_plasma_frequency_eV": 2.38, "resistivity_times_mean_free_path_along_best_axis_1e-16_ohm_m2": 21.6, "resistivity_times_mean_free_path_along_worst_axis_1e-16_ohm_m2": 284}, "structure": {"cell": {"a": 3.762, "b": 17.19, "c": 11.949}, "sites": [["Sr", "4a", 0, 0.1165, 0], ["Sr", "4a", 0, 0.126, 0.3723], ["Cu", "4a", 0, 0.435, 0.25], ["Ti", "4a", 0, 0.2037, 0.6729], ["S", "4a", 0, 0.0594, 0.6495], ["S", "4a", 0, 0.2914, 0.0361], ["S", "4a", 0, 0.3031, 0.3129], ["S", "4a", 0, 0.3429, 0.6823], ["S", "4a", 0, 0.4991, 0.4113]], "relaxed_in": "r²SCAN", "starting_structure": "a calculated one from the Alexandria database"}, "ground_state": {"method": "r²SCAN", "program": "dft", "energy_above_hull_meV_per_atom": 67, "magnetic_order": "none"}, "notes_on_the_results": {"notes": ["The plasma frequency is 2.38 eV along a, 1.34 along c and 0.61 along b, with a root mean square of 1.62. On their own k-mesh, these sums have 0.40 states per eV and atom at the Fermi level.", "The resistivity times λ is 21.6 × 10⁻¹⁶ Ω m² along a, 60.3 along c and 284 along b, with a harmonic mean of 45.2."]}, "run_times": {"this_property": ["r²SCAN single point with band energies, 5 runs (18 atoms, 144 k-points): from 18 s (bands at 48 k-points) to 55 s (bands at 320 k-points) on 16 vCPUs (AMD EPYC), summing to 3.1 min.", "BoltzTraP2, band interpolation and Boltzmann transport, 3 runs (18 atoms, 7 bands): from 3 s (48 irreducible k-points) to 3 s (273 irreducible k-points) on 4 vCPUs (AMD EPYC), summing to 9 s.", "Together these used 50 vCPU-minutes."]}}